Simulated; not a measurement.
{"formula": "SrHgOSe", "space_group": "P6_3mc", "property": "Bader charges", "method": {"name": "r²SCAN, with Bader's analysis of the density", "program": "our DFT code", "known_error": "In our tests on over 100 crystals, our DFT code's and VASP's mean charges of an element differed by 0.01 e in the median, and by about 0.3 e at most, in perchlorates, where our DFT code's match a calculation with all the electrons."}, "notes": ["A Bader charge is not an oxidation state: in a salt it's usually smaller, and in an alloy it also counts how the atoms share the space.", "Our own script averages the atoms' charges, and gives any maximum of the density on a bond between two like atoms of a non-metal or metalloid to those atoms.", "The values leave out spin–orbit coupling."], "caution": "The crystal's structure or ground state is in some doubt; see the notes after the results.", "values": {"mean_charges_e": {"Sr": 1.59, "Hg": 0.5, "O": -1.31, "Se": -0.78}, "mean_basin_volumes_Å3": {"Sr": 19.2, "Hg": 25.4, "O": 18.4, "Se": 30.9}}, "structure": {"cell": {"a": 4.156, "c": 12.546}, "sites": [["Sr", "2b", "1/3", "2/3", 0], ["Hg", "2a", 0, 0, 0.2202], ["O", "2a", 0, 0, 0.0471], ["Se", "2b", "1/3", "2/3", 0.3165]], "relaxed_in": "r²SCAN", "starting_structure": "a calculated one from the Open Quantum Materials Database"}, "ground_state": {"method": "r²SCAN", "program": "our DFT code", "energy_above_hull_meV_per_atom": 88, "magnetic_order": "none"}, "notes_on_the_results": {"notes": ["The remaining notes are on the crystal's structure and ground state.", "Without spin–orbit coupling, a narrow gap in r²SCAN of a compound of Sb, Te, Hg or Tl can be too wide as well as too narrow."]}, "run_times": {"this_property": ["Our DFT code, r²SCAN single point with Bader charges (8 atoms, 243 k-points): 19 s on 4 vCPUs (Intel Xeon)."]}}